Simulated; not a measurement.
{"formula": "ZrO", "space_group": "P-62m", "property": "electric field gradients and quadrupole couplings", "method": {"name": "r²SCAN", "program": "dft", "known_error": "In our tests on 74 crystals, 83 quadrupole couplings of various elements lay typically 10% from the measured ones, and within 25% four times in five, though small ones can be far off."}, "notes": ["The gradients are for atoms at rest. Vzz is the tensor's principal value of largest size. A coupling is the size of eQVzz/h, for the isotope's tabulated quadrupole moment Q (Stone, IAEA, INDC(NDS)-0833, 2021). A site's number counts its element's sites in the structure's order."], "caution": "Some of these results are doubtful; see the notes after them.", "structure": {"cell": {"a": 5.285, "c": 3.192}, "sites": [["Zr", "1a", 0, 0, 0], ["Zr", "2d", "1/3", "2/3", 0.5], ["O", "3f", 0.4057, 0, 0]], "relaxed_in": "r²SCAN", "starting_structure": "a calculated one from the Materials Cloud three-dimensional crystals database, as copied in the data set Massive Atomic Diversity"}, "values": {"sites": {"Zr1": {"Vzz_1e21_V_per_m2": -0.97, "asymmetry": 0.0, "isotope": "91Zr", "quadrupole_coupling_size_MHz": 4.13, "highest_NQR_line_MHz": 1.24}, "Zr2": {"Vzz_1e21_V_per_m2": -4.24, "asymmetry": 0.0, "isotope": "91Zr", "quadrupole_coupling_size_MHz": 18.0, "highest_NQR_line_MHz": 5.41}, "O": {"Vzz_1e21_V_per_m2": -1.28, "asymmetry": 0.07, "Vzz_axis": "at right angles to c (towards a neighbouring Zr)", "isotope": "17O", "quadrupole_coupling_size_MHz": 0.79, "highest_NQR_line_MHz": 0.237}}}, "ground_state": {"method": "r²SCAN", "program": "dft", "energy_above_hull_meV_per_atom": 0, "magnetic_order": "none"}, "notes_on_the_results": {"notes": ["By Löwdin's projections, O's p orbital along the axis of Vzz holds 1.66 electrons, and the two across it 1.65 each on average. These counts move charge from anions to cations, so they compare only between sites with like neighbours, and to about 0.03 electron. So small an imbalance says little about the gradient.", "At Zr1 and Zr2, a coarser mesh of k-points may change the gradient by up to a quarter, or by 0.04 × 10²¹ V/m² where it is small.", "The remaining notes are on the crystal's structure and ground state.", "The ground state's bands, in r²SCAN, touch or overlap only slightly, and that functional can close a real gap."]}, "run_times": {"this_property": ["r²SCAN single point with electric field gradients (6 atoms, 6,656 k-points): 12 s on 16 vCPUs (AMD EPYC).", "r²SCAN single point with electric field gradients (6 atoms, 2,880 k-points): 12 s on 4 vCPUs (AMD EPYC).", "r²SCAN single point (6 atoms, 1,600 k-points): 13 s on 4 vCPUs (AMD EPYC).", "Together these used 4.9 vCPU-minutes."]}}